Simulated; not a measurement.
{"formula": "CsTlWS4", "space_group": "P2_1/m", "property": "electric field gradients and quadrupole couplings", "method": {"name": "r²SCAN+rVV10", "program": "dft", "known_error": "In our tests on 74 crystals, 83 quadrupole couplings of various elements lay typically 10% from the measured ones, and within 25% four times in five, though small ones can be far off."}, "notes": ["The gradients are for atoms at rest. Vzz is the tensor's principal value of largest size. A coupling is the size of eQVzz/h, for the isotope's tabulated quadrupole moment Q (Stone, IAEA, INDC(NDS)-0833, 2021). A site's number counts its element's sites in the structure's order.", "Spin–orbit coupling is left out, which can move the gradients at and beside Tl and W. In our tests it moved some heavy elements' by next to nothing, and Bi's in Bi₂Se₃ by over half.", "We haven't compared a gradient at Tl and W with measurement, so the known error doesn't cover it.", "The remaining notes are on the crystal's structure and ground state.", "The gap in r²SCAN+rVV10 is typically 20 to 30% too narrow, by our tests."], "caution": "The crystal's structure or ground state is in some doubt; see the notes after the results.", "structure": {"cell": {"a": 6.467, "b": 6.989, "c": 10.123, "beta": 112.26}, "sites": [["Cs", "2e", 0.0974, 0.25, 0.385], ["Tl", "2e", 0.2934, 0.25, 1.005], ["W", "2e", 0.6671, 0.25, 0.7729], ["S", "2e", 0.818, 0.25, 0.0095], ["S", "2e", 0.9413, 0.25, 0.6955], ["S", "4f", 0.5375, 0.4946, 0.3027]], "relaxed_in": "r²SCAN+rVV10", "starting_structure": "a calculated one from the Alexandria database"}, "values": {"sites": {"Cs": {"Vzz_1e21_V_per_m2": 2.01, "asymmetry": 0.19, "isotope": "133Cs", "quadrupole_coupling_size_MHz": 0.167, "highest_NQR_line_MHz": 0.036}, "Tl": {"Vzz_1e21_V_per_m2": 12.5, "asymmetry": 0.45}, "W": {"Vzz_1e21_V_per_m2": 3.95, "asymmetry": 0.71}, "S1": {"Vzz_1e21_V_per_m2": 1.69, "asymmetry": 0.25, "Vzz_axis": "at 56° to its shortest bond (to W)", "isotope": "33S", "quadrupole_coupling_size_MHz": 2.84, "highest_NQR_line_MHz": 1.44}, "S2": {"Vzz_1e21_V_per_m2": 2.67, "asymmetry": 0.67, "Vzz_axis": "at 63° to its shortest bond (to W)", "isotope": "33S", "quadrupole_coupling_size_MHz": 4.48, "highest_NQR_line_MHz": 2.4}, "S3": {"Vzz_1e21_V_per_m2": 1.21, "asymmetry": 0.07, "Vzz_axis": "at 79° to its shortest bond (to W)", "isotope": "33S", "quadrupole_coupling_size_MHz": 2.03, "highest_NQR_line_MHz": 1.01}}}, "ground_state": {"method": "r²SCAN+rVV10", "program": "dft", "energy_above_hull_meV_per_atom": 0, "magnetic_order": "none"}, "notes_on_the_results": {"notes": ["By Löwdin's projections, S1's p orbital along the axis of Vzz holds 1.48 electrons, and the two across it 1.53 each on average; S2's p orbital along the axis of Vzz holds 1.47 electrons, and the two across it 1.51 each on average; S3's p orbital along the axis of Vzz holds 1.50 electrons, and the two across it 1.49 each on average. These counts move charge from anions to cations, so they compare only between sites with like neighbours, and to about 0.03 electron. In our tests an imbalance of under 0.2 electron followed the gradient poorly.", "The remaining notes are on the crystal's structure and ground state.", "The crystal's relaxation moved far from the starting structure."]}, "run_times": {"this_property": ["r²SCAN+rVV10 single point with electric field gradients (14 atoms, 90 k-points): 17 s on 16 vCPUs (Intel Xeon).", "r²SCAN+rVV10 single point (14 atoms, 90 k-points): 13 s on 16 vCPUs (Intel Xeon).", "Together these used 8.0 vCPU-minutes."]}}